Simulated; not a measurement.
{"formula": "RbCuZrSe2S", "space_group": "Cmcm", "property": "Bader charges", "method": {"name": "r²SCAN, with Bader's analysis of the density", "program": "our DFT code", "known_error": "In our tests on over 100 crystals, our DFT code's and VASP's mean charges of an element differed by 0.01 e in the median, and by about 0.3 e at most, in perchlorates, where our DFT code's match a calculation with all the electrons."}, "notes": ["A Bader charge is not an oxidation state: in a salt it's usually smaller, and in an alloy it also counts how the atoms share the space.", "Our own script averages the atoms' charges, and gives any maximum of the density on a bond between two like atoms of a non-metal or metalloid to those atoms.", "The remaining notes are on the crystal's structure and ground state.", "r²SCAN puts Cu's and Ag's filled d levels too high, so such a compound's gap is typically 0.6 to 1.1 eV too narrow, and can close."], "values": {"mean_charges_e": {"Rb": 0.82, "Cu": 0.4, "Zr": 2.08, "Se": -1.08, "S": -1.15}, "mean_basin_volumes_Å3": {"Rb": 26.7, "Cu": 13.3, "Zr": 13.2, "Se": 33.6, "S": 25.6}}, "structure": {"cell": {"a": 3.869, "b": 15.095, "c": 9.983}, "sites": [["Rb", "4c", 0, 0.2635, 0.25], ["Cu", "4c", 0, 0.5325, 0.25], ["Zr", "4a", 0, 0, 0], ["Se", "8f", 0, 0.3783, 0.5502], ["S", "4c", 0, 0.9468, 0.25]], "relaxed_in": "r²SCAN", "starting_structure": "a calculated one from the Open Quantum Materials Database"}, "ground_state": {"method": "r²SCAN", "program": "our DFT code", "energy_above_hull_meV_per_atom": 0, "magnetic_order": "none"}, "run_times": {"this_property": ["Our DFT code, r²SCAN single point with Bader charges (12 atoms, 144 k-points): 36 s on 4 vCPUs (Intel Xeon)."]}}